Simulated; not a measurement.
{"formula": "BiCu6S6", "space_group": "Cm", "property": "plasma frequency and Fermi velocity", "method": {"name": "r²SCAN", "program": "The DFT code and BoltzTraP2 26.3.1", "known_error": "In our tests on 28 metals, its plasma frequencies missed the measured ones by 13% in the median and were mostly too high, most of all in the magnets Fe and FeSn, at 1.7 and 2.6 times the measured."}, "notes": ["BoltzTraP2 interpolated the bands from 4978 irreducible k-points. The sums over the Fermi surface are at 300 K, without spin–orbit coupling. The plasma frequency is Drude's, unscreened. All electrons are taken to have one mean free path λ, which isn't calculated. Correlations that make electrons heavier are left out."], "structure": {"cell": {"a": 6.838, "b": 3.739, "c": 18.778, "beta": 91.19}, "sites": [["Bi", "2a", 0, 0, 0], ["Cu", "2a", 0.1221, 0, 0.3505], ["Cu", "2a", 0.3429, 0, 0.4587], ["Cu", "2a", 0.3491, 0, 0.2113], ["Cu", "2a", 0.4572, 0, 0.6847], ["Cu", "2a", 0.6337, 0, 0.5524], ["Cu", "2a", 0.6737, 0, 0.792], ["S", "2a", 0.0247, 0, 0.2409], ["S", "2a", 0.305, 0, 0.5803], ["S", "2a", 0.3318, 0, 0.0885], ["S", "2a", 0.653, 0, 0.4177], ["S", "2a", 0.6678, 0, 0.9109], ["S", "2a", 0.9851, 0, 0.7513]], "relaxed_in": "r²SCAN", "starting_structure": "a calculated one from the Alexandria database"}, "values": {"plasma_frequency_eV": 2.62, "rms_fermi_velocity_1e5_m_per_s": 2.91, "resistivity_times_mean_free_path_1e-16_ohm_m2": 21.7, "lowest_plasma_frequency_eV": 1.53, "highest_plasma_frequency_eV": 3.45, "resistivity_times_mean_free_path_along_best_axis_1e-16_ohm_m2": 12.5, "resistivity_times_mean_free_path_along_worst_axis_1e-16_ohm_m2": 64.9}, "ground_state": {"method": "r²SCAN", "program": "dft", "energy_above_hull_meV_per_atom": 56, "magnetic_order": "none"}, "notes_on_the_results": {"notes": ["The plasma frequency is 3.45 eV along b, 2.50 at 2° from the normal to the bc plane and 1.53 at 2° from c, with a root mean square of 2.62. On their own k-mesh, these sums have 0.57 states per eV and atom at the Fermi level.", "The resistivity times λ is 12.5 × 10⁻¹⁶ Ω m² along b, 23.6 normal to the bc plane and 64.9 along c, with a harmonic mean of 21.7."]}, "run_times": {"this_property": ["r²SCAN single point with band energies, 15 runs (13 atoms, 225 k-points): from 24 s (bands at 96 k-points) to 87 s (bands at 678 k-points) on 16 vCPUs (AMD EPYC), summing to 15 min.", "BoltzTraP2, band interpolation and Boltzmann transport, 4 runs (13 atoms, 11 bands): from 3 s (238 irreducible k-points) to 14 s (1,796 irreducible k-points) on 4 vCPUs (Intel Xeon), summing to 25 s.", "BoltzTraP2, band interpolation and Boltzmann transport (13 atoms, 11 bands, 4,978 irreducible k-points): 62 s on 32 vCPUs (Intel Xeon).", "Together these used 4.5 vCPU-hours."]}}